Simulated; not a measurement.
{"formula": "TlAcBi2O6", "space_group": "R3", "property": "band gap", "method": {"name": "HSE06, without phonons or spin–orbit coupling, but for the values that name the coupling", "program": "dft", "known_error": "In our tests on 56 compounds of Tl, Pb or Bi, HSE06 without spin–orbit coupling missed the measured gap by 0.5 eV on average, and was usually too wide."}, "notes": ["HSE06's band edges were sought on its k-mesh, at points where the ground state's bands lie at or near their edges, and where its own levels pointed to a narrower gap. So a place that symmetry doesn't fix is usually taken from those bands, and is only rough.", "The change that spin–orbit coupling makes to the gap is from HSE06 made self-consistent with it.", "In our tests on 16 gaps under 4 eV, HSE06 with the coupling was 0.2 eV narrower than measured on average, and it can be 1 eV narrower in an ionic crystal.", "Coordinates of k are in the reciprocal axes of the conventional cell."], "values": {"band_gap_eV": 3.27, "gap_type": "indirect", "valence_top_at": "near k = (0.65, −0.38, 0.77)", "conduction_bottom_at": "near k = (0.12, 0.21, 0.43)", "least_direct_gap_eV": 3.31, "least_direct_gap_at": "near k = (0.1, 0.21, 0.38)", "band_gap_with_spin_orbit_eV": 3.0, "gap_type_with_spin_orbit": "indirect, but nearly direct", "least_direct_gap_with_spin_orbit_eV": 3.03}, "structure": {"cell": {"a": 6.233, "c": 14.936}, "sites": [["Tl", "3a", 0, 0, 0], ["Bi", "3a", 0, 0, 0.218], ["Bi", "3a", 0, 0, 0.7191], ["Ac", "3a", 0, 0, 0.4888], ["O", "9b", 0.0368, 0.2928, 0.6193], ["O", "9b", 0.0781, 0.6773, 0.7865]], "relaxed_in": "r²SCAN", "starting_structure": "a calculated one from the Alexandria database"}, "ground_state": {"method": "r²SCAN", "program": "dft", "energy_above_hull_meV_per_atom": 108, "band_gap_eV": 2.48, "band_gap_with_spin_orbit_eV": 2.26, "magnetic_order": "none"}, "run_times": {"this_property": ["HSE06 single point with band energies, 2 runs (10 atoms, bands at 3 k-points): 21 s (4×4×4 k-mesh) and 25 s (3×3×3 k-mesh) on 16 vCPUs.", "HSE06+SOC single point with band energies (10 atoms, 3×3×3 k-mesh, bands at 3 k-points): 4.8 min on 32 vCPUs (Intel Xeon).", "Together these used 2.8 vCPU-hours."]}}